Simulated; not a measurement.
{"formula": "C18H7F5", "space_group": "C2/c", "property": "spin–orbit splittings at the band edges", "method": {"name": "r²SCAN with spin–orbit coupling", "program": "dft", "known_error": "In our tests on 11 semiconductors with no atom heavier than tellurium, r²SCAN's split-off energies were typically 5% under the measured ones (in Carrier and Wei, arXiv:cond-mat/0403409), while its gaps are usually too narrow, and its spin splittings have had only one test against measurement (Sakano et al., arXiv:1205.3005)."}, "notes": ["The bands, and so the gap, were made self-consistent with spin–orbit coupling, with no atom moved.", "The crystal has an inversion, which with time reversal keeps every level twofold, so no band's spins are split.", "Coordinates of k are in the reciprocal axes of the conventional cell."], "caution": "The crystal's structure or ground state is in some doubt; see the notes after the results.", "values": {"r²SCAN_gap_without_the_coupling_eV": 1.99, "r²SCAN_gap_with_the_coupling_eV": 1.99, "valence_top_at": "near k = (0.5, 0.83, −0.46)", "conduction_bottom_at": "near k = (0.5, 0.08, −0.26)", "valence_spin_splitting_meV": 0, "valence_spin_splitting_coefficient_α_eV_Å": 0, "conduction_spin_splitting_meV": 0, "conduction_spin_splitting_coefficient_α_eV_Å": 0}, "structure": {"cell": {"a": 6.843, "b": 30.453, "c": 6.656, "beta": 102.69}, "sites": [["C", "4e", 0, 0.0022, 0.25], ["C", "4e", 0, 0.0421, 0.25], ["C", "4e", 0, 0.0881, 0.25], ["C", "4e", 0, 0.1803, 0.25], ["C", "4e", 0, 0.7856, 0.25], ["C", "4e", 0, 0.9563, 0.25], ["C", "8f", 0.111, 0.1143, 0.7864], ["C", "8f", 0.172, 0.0705, 0.8059], ["C", "8f", 0.1772, 0.1122, 0.3147], ["C", "8f", 0.178, 0.1576, 0.3144], ["C", "8f", 0.1878, 0.1949, 0.8155], ["C", "8f", 0.2368, 0.1505, 0.8308], ["H", "4e", 0, 0.7499, 0.25], ["H", "8f", 0.1055, 0.3571, 0.1144], ["H", "8f", 0.176, 0.441, 0.1427], ["H", "8f", 0.1873, 0.2825, 0.1403], ["F", "4e", 0, 0.224, 0.25], ["F", "8f", 0.1492, 0.4087, 0.6232], ["F", "8f", 0.1513, 0.3201, 0.6254]], "relaxed_in": "r²SCAN+rVV10", "starting_structure": "a measured one from the Crystallography Open Database"}, "ground_state": {"method": "r²SCAN+rVV10", "program": "dft", "energy_above_hull_meV_per_atom": 405, "magnetic_order": "none"}, "notes_on_the_results": {"notes": ["Without the coupling, neither edge is a threefold level that lies clear of the other bands, so no split-off energy is given.", "The remaining notes are on the crystal's structure and ground state.", "Its volume ends 5% smaller than in the measured structure from which it began. The calculation leaves out thermal and zero-point expansion.", "In our tests on crystals of molecules, so narrow a gap in r²SCAN+rVV10 was typically 25 to 40% narrower than HSE06's, which may itself be too narrow."]}, "run_times": {"this_property": ["r²SCAN single point, 2 runs (60 atoms): 13 s (15 k-points) and 20 s (60 k-points) on 16 vCPUs (Intel Xeon).", "r²SCAN single point with band energies, 2 runs (60 atoms, 15 k-points): 13 s (bands at 33 k-points) and 30 s (bands at 48 k-points) on 16 vCPUs.", "r²SCAN+SOC single point with band energies (60 atoms, 15 k-points, with a search for the band edges over many further k-points): 26 s on 16 vCPUs (Intel Xeon).", "Together these used 27 vCPU-minutes."]}}